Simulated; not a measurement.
{"fragment": "HCO", "formula": "CHO", "covered_by": "acac*, 5 in the cell, or 3.1 a nm²", "abbreviations": {"acac": "acetylacetonate, C5H7O2"}, "face": "Ir(111)", "about": "Part of a network of reactions for the thermal atomic layer deposition of Ir on itself. The slab was cut from the crystal at rev-vdW-DF2's lattice (a = 3.859 Å), and is 11.1 Å thick, with its lowest 67% of atoms held. In rev-vdW-DF2's tests of this slab with Cl, CO and an adatom, a finer k-mesh than the energies' moved an energy of adsorption by up to 0.02 eV (1.0%), a wider cell (where the site was the same) by 0.05 eV (2.3%), and more held layers by 0.06 eV (2.9%), where the percentages are of those energies' mean size.", "method": "Plane-wave PAW DFT in our DFT code. rev-vdW-DF2 made the structures and vibrations, from starts that learned potentials proposed, and r²SCAN+rVV10, optB88-vdW and RPBE are single points on those structures. optB88-vdW is close kin to rev-vdW-DF2, so their agreement shows little. RPBE has no dispersion, so it binds large fragments too weakly, to the slab and to each other. A star marks what is adsorbed. Energies are electronic, with no zero-point energy unless they say so. PET-MAD ran with D3 dispersion. The slab is Ir150, with its lowest 100 atoms held, in a cell of 1.61 nm² by 30 Å, with a dipole correction. Its k-mesh is 2×2 shifted for structures and 3×3 shifted for energies, which are extrapolated from a Gaussian smearing of 0.2 eV. Each energy had a search for lower electronic states. rev-vdW-DF2's also tested for a magnet, and the other methods have spin only where it found one. In a bond or a structure the slab's atoms are marked (s) and the layer's (l), and z is from the slab's highest atom under the layer alone. Atoms count as bonded within 1.22 times the sum of their covalent radii plus 0.1 Å, and hollows of different stacking aren't told apart. Wavenumbers are with the slab held still, so by the reduced mass the stretch of a bond to one of its atoms is too low, by up to about half where that atom is much the lighter. The layer is held still too, so the stretch of a heavy atom's bond to one of its light atoms can be several times too low. The layer's copies are spectators, and whatever the equation names is added to them. Every structure has that same count, which stay whole on the slab but are arranged anew, and its energy is taken against the layer alone, as its own search arranged it, which needn't be the lowest way. What is added can squeeze the spectators into the rest of a small cell, which can cost more than on a wide face at this coverage. Only a metal atom that is added, bare or in a complex, may bond to spectators, and not if one of its ligands is their like. Any other bond to one counts as another species, and so as another step. Whether such a layer would form, or last at a process's temperature, isn't tested here.", "the_layer_alone_in_rev-vdW-DF2": {"copies_by_their_bonds": {"C to 1 Ir; O to 1 Ir (×2)": 3, "C to 1 Ir (×2); O to 1 Ir (×2)": 2}}, "known_errors": ["Against 9 binding energies of H, O and small molecules on Ru, Rh and Ir, derived from measurements, the mean absolute error was 0.33 eV (29% of the mean size) in rev-vdW-DF2, 0.49 (43%) in r²SCAN+rVV10, 0.33 (29%) in optB88-vdW and 0.29 (25%) in RPBE. In rev-vdW-DF2, all of them were too strong. RPBE's error is mostly that of NH₃ and two alkanes, which it binds too weakly or not at all. In rev-vdW-DF2, 7 differences between them of over 0.2 eV (0.61 on average) were 25% off, and 100% had the right sign. So rev-vdW-DF2 missed our pass mark (0.2 eV and 25%, with differences under 50% off and 85% right in sign). Trends between faces are barely tested. No measured case had a halogen, a precursor or a large ligand, or was on Mo or a compound.", "That check is of clean faces. Among spectators only two values were checked, water's binding among O on Ru and CO's barrier to burning among O on Rh (with 0.44 of a layer, against the measured 0.5), and the mean absolute error was 0.18 eV (20% of the mean size) in rev-vdW-DF2, 0.33 (37%) in r²SCAN+rVV10, 0.18 (21%) in optB88-vdW and 0.27 (30%) in RPBE. These are too few for a pass.", "A lower arrangement may exist. A fragment that is no step's reactant has seldom had such a start.", "Of 161 random states and tops on covered faces, a search twice as long from another seed found one lower by over 0.1 eV for 29 (18%), by 1.12 eV at most, and only a higher one for 25. It found one for 1 of the 2 that had none.", "In 14 random cases with no spin in the narrower cells, VASP's r²SCAN+rVV10 gave the saddles' heights over their two ends within 0.008 eV of this program's on average (1.0% of their mean size), and 0.04 eV at worst."], "search": "The learned potential PET-MAD relaxed 73 starts, and then 48 changes to the lowest. Some were set aside, as it broke up (8 starts); it bonded to a spectator (4 starts); two spectators came within bonding distance (1 start). Another learned potential relaxed the lowest again. DFT relaxed 4 of the proposed structures.", "reaction": "CH4(g) + H2O(g) → HCO* + 2.5 H2(g)", "its_energy_eV": {"covered": {"rev-vdW-DF2": 1.51, "r²SCAN+rVV10": 1.49, "optB88-vdW": 1.4, "RPBE": 2.58, "range": "1.18 eV, 68% of their mean size (0.11 eV without RPBE)", "signs": "agree"}, "clean": {"rev-vdW-DF2": 1.14, "r²SCAN+rVV10": 1.19, "optB88-vdW": 1.09, "RPBE": 1.79}}, "rise_from_the_clean_face_eV": {"rev-vdW-DF2": 0.37, "r²SCAN+rVV10": 0.3, "optB88-vdW": 0.31, "RPBE": 0.79, "range": "0.49 eV, 111% of their mean size (0.07 eV without RPBE)", "signs": "agree"}, "in_rev-vdW-DF2": {"bonded": "C to 1 Ir; O to 1 Ir", "bonded_on_the_clean_face": "C to 1 Ir; O to 1 Ir", "bonds_to_the_slab_Å": {"C1–Ir(s)": [1.94], "O3–Ir(s)": [2.16]}, "own_bonds_Å": {"C1–H2": 1.11, "C1–O3": 1.27}, "bader_charge_e": -0.35, "bader_charges_e": {"C1": 0.62, "H2": 0.07, "O3": -1.05}, "work_function_eV": {"the_layer_alone": 3.51, "with_it": 3.4}, "wavenumbers_cm-1": "200 254 295 404 640 763 1248 1331 2901", "to_the_nearest_spectators_Å": ["H2–C(l) 2.45", "O3–C(l) 2.60", "O3–O(l) 2.78"], "structure_Å": "C1 0.00 0.00 1.74; H2 -0.41 0.45 2.66; O3 0.71 -1.04 1.92; Ir(s) -0.22 0.76 -0.03; Ir(s) 1.12 -1.59 -0.13; C(l) -2.40 1.89 2.69; C(l) 3.11 -0.25 2.57; O(l) -0.45 -3.56 2.00"}, "notes": ["Some of the clean face's values are from a cell of another width."], "run_times": ["a search for a fragment's layers with the learned potential PET-MAD (276 atoms): 7,503 s on 16 vCPUs (AMD EPYC).", "anneals by molecular dynamics, and relaxations with a learned potential, and not DFT (220 atoms): 168 s on one shared H100.", "relaxations with a learned potential, and not DFT, 2 runs (220 to 223 atoms): 3 to 5 s each on one shared H100.", "rev-vdW-DF2 relaxation of a slab in our DFT code, 9 runs (220 to 223 atoms): 433 to 2,761 s each on 16 vCPUs (AMD EPYC, Intel Xeon).", "a run of our DFT code that needed more memory (220 atoms): 724 s on 32 vCPUs (AMD EPYC).", "rev-vdW-DF2 single point on a slab in our DFT code, with a search for lower electronic states (220 atoms): 925 s on 60 vCPUs (Intel Xeon).", "a search for a fragment's poses with the learned potential PET-MAD (153 atoms): 358 s on 16 vCPUs (AMD EPYC).", "a search for a fragment's poses among spectators with the learned potential PET-MAD (223 atoms): 2,209 s on 16 vCPUs (Intel Xeon).", "rev-vdW-DF2 single point on a slab in our DFT code, with a search for lower electronic states, 3 runs (220 to 223 atoms): 890 to 3,268 s each on 32 vCPUs (AMD EPYC, Intel Xeon).", "r²SCAN+rVV10 single point on a slab in our DFT code, with a search for lower electronic states, 3 runs (220 to 223 atoms): 491 to 558 s each on 32 vCPUs (AMD EPYC).", "optB88-vdW single point on a slab in our DFT code, with a search for lower electronic states, 3 runs (220 to 223 atoms): 142 to 295 s each on 32 vCPUs (AMD EPYC, Intel Xeon).", "RPBE single point on a slab in our DFT code, with a search for lower electronic states, 3 runs (220 to 223 atoms): 128 to 176 s each on 32 vCPUs (AMD EPYC, Intel Xeon).", "rev-vdW-DF2 single point on a slab in our DFT code, with a search for lower electronic states, 2 runs (220 atoms): 163 to 176 s each on 16 vCPUs (AMD EPYC).", "rev-vdW-DF2 force constants of an adsorbate by finite differences in our DFT code (223 atoms): 2,262 s on 16 vCPUs (AMD EPYC)."]}